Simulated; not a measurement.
{"formula": "Lu5Ir2", "space_group": "C2/c", "property": "Mössbauer parameters", "of": {"nucleus": "193Ir"}, "method": {"name": "r²SCAN", "program": "dft", "known_error": "These runs use's own PAW data, which differ from the ground state's."}, "notes": ["Spin–orbit coupling is left out, which can move the gradients at and beside Lu and Ir. In our tests it moved some heavy elements' by next to nothing, and Bi's in Bi₂Se₃ by over half."], "values": {"sites": {"Ir": {"isomer_shift_mm_per_s": 2.77, "quadrupole_splitting_mm_per_s": 2.91, "Vzz_1e21_V_per_m2": 17.8, "asymmetry": 0.59, "Vzz_axis": "towards a neighbouring Lu"}}}, "structure": {"cell": {"a": 15.126, "b": 6.372, "c": 7.064, "beta": 97.03}, "sites": [["Lu", "4e", 0, 0.0706, 0.25], ["Lu", "8f", 0.0908, 0.3773, 0.9201], ["Lu", "8f", 0.2212, 0.0646, 0.3186], ["Ir", "8f", 0.1087, 0.2195, 0.5715]], "relaxed_in": "r²SCAN", "starting_structure": "a measured one from the Crystallography Open Database"}, "ground_state": {"method": "r²SCAN", "program": "dft", "energy_above_hull_meV_per_atom": 0, "magnetic_order": "none"}, "notes_on_the_results": {"notes": ["The parameters are for atoms at rest. Velocities are for the γ ray of 73 keV. The splitting has the sign of eQVzz, for the ground level's tabulated quadrupole moment Q of +751 mb (Stone, IAEA, INDC(NDS)-0833, 2021).", "By Löwdin's projections in the DFT code, Ir's d orbitals hold 8.12 electrons, and dxy + dx²−y² − (dxz + dyz)/2 − dz² is +0.01, with z along the axis of Vzz. These counts move charge from anions to cations, so they compare only between sites with like neighbours, and to about 0.03 electron. A positive imbalance makes Vzz more positive, but uneven p orbitals, which aren't counted, often outweigh it.", "The isomer shift is against Ir metal, from the density at the nucleus by a straight line that is fitted to the measured shifts of 7 sites. So few sites make the known error itself unsure, and five of them are complex ions, which we calculated in salts of our own choice."]}, "run_times": {"this_property": ["r²SCAN single point with electric field gradients (14 atoms, 576 k-points): 2.3 min on 16 vCPUs (Intel Xeon).", "r²SCAN single point with electric field gradients on a coarser k-mesh as a check (14 atoms, 288 k-points): 60 s on 16 vCPUs (Intel Xeon).", "r²SCAN single point (14 atoms, 288 k-points): 62 s on 16 vCPUs (AMD EPYC).", "Together these used 69 vCPU-minutes."]}}